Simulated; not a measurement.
{"formula": "SrSnTeO6", "space_group": "P312", "property": "point defect", "of": {"defect": "Te vacancy"}, "method": {"name": "r²SCAN supercell at one k-point, searched from several starting structures in PBEsol, corrected for its size, and set against HSE06's band edges", "program": "VASP 6.6.1, with our DFT code for the band edges and the permittivity, and pydefect 0.10.1 for the correction", "known_error": "This sort of defect wasn't checked systematically, but donors' levels deeper than 0.1 eV were 0.4 eV from measured ones on average, and anion vacancies' 0.6 eV, and localised holes were up to 0.8 eV too deep; formation energies were 0.5 eV off for Schottky and Frenkel pairs, nearly all in halides, and a like calculation of neutral oxygen vacancies was 0.8 eV off."}, "notes": ["Charges from +4 to −6 were calculated, in a supercell of 72 atoms whose images lie 10.6 Å apart. There, at one mean-value k-point, away from Γ, VASP relaxed 91 defect structures with PBEsol, and then, with r²SCAN, the best at each charge that the defect held. A relaxation stops, often at its first step in the second functional, once it is predicted to gain under 4 meV more in the first or 8 meV in the second, and that gain is counted. One that runs out of steps may have up to 50 meV left. The size correction (after Kumagai and Oba) uses a static permittivity of 7.1 to 9.5 by axis.", "O₂ is taken as no richer than at 1000 K and 1 bar, and all else is at 0 K.", "The remaining notes are on the crystal's structure and ground state.", "The gap in r²SCAN is typically 20 to 30% too narrow, by our tests."], "caution": "Some of these results are doubtful; see the notes after them.", "values": {"host_band_gap_eV": 4.59, "stable_charges": null, "transition_levels": [{"charges": "+3/+2", "above_valence_band_eV": 0.81, "below_conduction_band_eV": 3.79}, {"charges": "+2/+1", "above_valence_band_eV": 2.0, "below_conduction_band_eV": 2.59}, {"charges": "+1/0", "above_valence_band_eV": null, "below_conduction_band_eV": null}, {"charges": "0/-1", "above_valence_band_eV": null, "below_conduction_band_eV": null}, {"charges": "-1/-2", "above_valence_band_eV": 3.52, "below_conduction_band_eV": 1.08}, {"charges": "-2/-3", "above_valence_band_eV": null, "below_conduction_band_eV": null}], "formation_energy_with_fermi_level_at_valence_band_top_eV": {"+4": 5.03, "+3": 4.95, "+2": 5.75, "+1": 7.75, "0": null, "-1": 12.5, "-2": 16.01, "-3": 19.64, "-4": 24.34, "-5": 29.27, "-6": 34.41}, "formation_energy_with_fermi_level_in_mid_gap_eV": null, "growth_for_these_energies": {"favours_the_defect": "most", "chemical_potentials_from_elements_at_0_K_eV": {"Te": -1.92}, "in_equilibrium_with": ["O₂ gas at 1000 K and 1 bar", "solid SrSnO₃ from the Materials Project"]}, "opposite_growth": {"chemical_potentials_from_elements_at_0_K_eV": {"Te": -0.61}, "in_equilibrium_with": ["solid SnO₂ from the Materials Project", "solid SrTe₂O₅ (structure by analogy)", "solid Sr₃Te₄O₁₁ from the Materials Project"], "adds_to_formation_energy_eV": 1.32}, "unpaired_electrons": {"+3": 1, "+2": 0, "+1": 1, "0": 0, "-1": 1, "-2": 0, "-3": 1}}, "structure": {"cell": {"a": 5.319, "c": 5.368}, "sites": [["Sr", "1a", 0, 0, 0], ["Sn", "1d", "1/3", "2/3", 0.5], ["Te", "1f", "2/3", "1/3", 0.5], ["O", "6l", 0.3847, 0.0186, 0.705]], "relaxed_in": "r²SCAN", "starting_structure": "a calculated one, made by putting other elements into a structure from the Materials Project or the Crystallography Open Database and relaxing it with the learned potential PET-OMat"}, "ground_state": {"method": "r²SCAN", "program": "our DFT code", "energy_above_hull_meV_per_atom": 0, "magnetic_order": "none"}, "notes_on_the_results": {"notes": ["Aligned by the mean electrostatic potential, HSE06's valence-band top lies 0.84 eV below r²SCAN's, and its conduction-band bottom 0.29 eV above r²SCAN's, whose gap is 3.46 eV with the supercell's settings. These values leave out spin–orbit coupling, which hardly changes the ground state's gap. Unless it is said below, a deep level stays put while those edges move, so its depth changes by that edge's shift.", "The level (−2/−3) isn't settled, since if the localised hole comes out too deep, it comes out too near the valence band. The crossing (−2/−4) doesn't depend on that, and lies 4.17 eV above the valence-band top.", "At a charge of −4, its 6 nearest O (at first 1.94 Å away) move by up to 0.7 Å outwards and 0.2 Å inwards, and two O have formed a bond of 1.47 Å. At a charge of −2, one O atom nearby moves 2.3 Å, into the empty site, and then has 2 O at 1.43 to 1.47 Å. At a charge of −1, with one unpaired electron and 94% of the atoms' spin on three O, one O atom nearby moves 2.4 Å, into the empty site, and then has 2 O at 1.42 to 1.45 Å. At a charge of +1, with one unpaired electron and 78% of the atoms' spin on two O, one O atom nearby moves 2.3 Å, into the empty site, and then has 2 O at 1.43 Å, and 5 atoms have between them formed 3 O–O bonds of 1.43 to 1.46 Å. At a charge of +2, one O atom nearby moves 1.8 Å, and then has 2 O at 1.43 to 1.48 Å, while one other O atom moves 1.6 Å, and 6 atoms have between them formed 4 O–O bonds of 1.43 to 1.48 Å. At a charge of −3 the defect has the localised hole. 85% of its orbital is on one O. The O's bond to Sn, of 1.94 Å, lengthens by 0.06 Å, and its bond to Sr, of 2.27 Å, lengthens by 0.13 Å. The angle between those two bonds opens from 134° to 145°.", "At a charge of +4 it or the atoms near it can rearrange, but the best such structure that was found misses being stable by 0.09 eV where it comes nearest: one O atom nearby moves 2.2 Å, and then has 2 O at 1.38 to 1.61 Å, while one other O atom moves 1.6 Å, and 6 atoms have between them formed 4 O–O bonds of 1.38 to 1.50 Å.", "The following capture's numbers are only for information, and aren't settled, since the energy of one of its two charges isn't. At a charge of 0 the defect can capture an electron from the conduction-band bottom, which frees 2.33 eV. The atoms then move, by 15.7 amu^½ Å in mass-weighted distance, and give 2.63 eV to phonons, which is more than that, so it gives off no light. Of that relaxation, 0.20 eV is the correction for the cell's size, mostly for the ions' polarisation beyond it. The motion and its forces are only those within the cell. By the forces that set off that motion, the phonons' mean energy is 18 meV, and so the Huang–Rhys factor is 150. The two states' parabolas cross 0.01 eV up, which is the classical barrier to capture without light. Any error in HSE06's gap passes into these energies. This capture is at the level (0/−1), 2.27 eV above the valence-band top and 2.33 eV below the conduction-band bottom. That isn't among the levels above, since the state at a charge of 0 misses being stable by 0.11 eV where it comes nearest. In that state, one O atom nearby moves 3.0 Å, into the empty site, and then has 2 O at 1.47 to 1.50 Å, and 5 atoms have between them formed 3 O–O bonds of 1.47 to 1.50 Å.", "At a charge of −4 or above, the vacancy's holes can bond the anions around it in many ways. So further starting structures brought those anions together, or moved one towards the empty site. The most promising new structures, if any, were also relaxed in r²SCAN, and count where it finds them clearly lower. A still lower one isn't ruled out. Not every starting structure settled in the search for a distortion that traps a hole at a charge of −4, so a lower state at a charge of −3 may have been missed.", "These further numbers aren't settled. At a charge of −3 the search for a trapped hole found one that is bound by 4.89 eV, but its level reached the gap's other edge, where this method can't follow it.", "The closed shell at a charge of 0 came out unstable beside a stable open one, from whose structure it wasn't started. So a lower form or spin of it may have been missed, and its energy and levels aren't settled. That charge may be the lowest in mid-gap, so the energy there isn't settled. With the Fermi level at the conduction-band bottom, Sn on Te's site and a distant vacancy of Sn together cost 4.6 eV less, so there this vacancy may turn into such a pair. By this method a hole also traps itself in the perfect crystal, by 0.77 eV, so no more than the rest of its depth binds it to the defect.", "These numbers aren't settled, and are only for information. The charges that came out stable are +3, +2, +1, −1, −2 and −3. With the Fermi level at the valence-band top, the formation energy came out at 10.23 eV at a charge of 0. Counted from the valence-band top, the runs put the level (+1/−1) at 2.37 eV and the level (−2/−3) at 3.62 eV. In mid-gap the formation energy came out at 10.05 eV.", "The size correction reaches 10.0 eV, so the energy at a charge of +4, −2, −4, −5 and −6 is less sure. The level (+3/+2) lies inside r²SCAN's own valence band, and would leave the gap if it moved with that edge to HSE06's. By this method, the last hole at a charge of +3 is bound hardly more deeply, if at all, than one that traps itself in the perfect crystal, which gains 0.77 eV with its self-interaction avoided. So it may belong or pass to the host, and that charge may not be stable. The charge −2 is stable by only 0.05 eV, which is within this method's error, so it may not be stable at all. Its structure at a charge of +3 isn't described here, and may differ by bonds that are broken or made. Only the nearest neighbours are listed, so longer bonds may be left out. HSE06 often makes so wide a gap too narrow, by a few tenths of an eV or, in the widest, by over 2 eV, so levels may lie further from one edge or both than is given, and one just inside the true gap may be missed. The edges' error also passes into the formation energies of charged states, and of those with a shallow or localised carrier."]}, "run_times": {"this_property": ["Our DFT code, r²SCAN single point (9 atoms, 81 k-points): 8 s on 4 vCPUs (AMD EPYC).", "Our DFT code, HSE06 single point with band energies (9 atoms, 4×4×4 k-mesh, bands at 1 k-point): 14 s on 16 vCPUs (Intel Xeon).", "Our DFT code, r²SCAN single point with band energies (9 atoms, 6×6×6 k-mesh, bands at 4 k-points): 16 s on 4 vCPUs (Intel Xeon Platinum 8259CL).", "Our DFT code, r²SCAN DFPT Γ-point phonons, permittivity and Born charges with their ground state (9 atoms, 81 k-points, further k-points of its own for the field's response): 53 s on 4 vCPUs (Intel Xeon 6975P-C).", "pydefect, finite-size charge corrections, 114 runs: 1 to 4 s each on 4 vCPUs, summing to 4.4 min.", "Its runs, timed or not, include those on the perfect crystal, and any on an element, but not those behind its hull of competing phases."]}}